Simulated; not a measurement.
{"formula": "RbH3", "space_group": "R3m", "property": "spin–orbit splittings at the band edges", "method": {"name": "r²SCAN with spin–orbit coupling", "program": "dft", "known_error": "In our tests on 11 semiconductors with no atom heavier than tellurium, r²SCAN's split-off energies were typically 5% under the measured ones (in Carrier and Wei, arXiv:cond-mat/0403409), while its gaps are usually too narrow, and its spin splittings have had only one test against measurement (Sakano et al., arXiv:1205.3005)."}, "notes": ["The bands, and so the gap, were made self-consistent with spin–orbit coupling, with no atom moved.", "Coordinates of k are in the reciprocal axes of the conventional cell.", "The remaining notes are on the crystal's structure and ground state.", "The gap in r²SCAN is typically 20 to 30% too narrow, by our tests."], "values": {"r²SCAN_gap_without_the_coupling_eV": 3.71, "r²SCAN_gap_with_the_coupling_eV": 3.7, "valence_top_at": "Γ", "conduction_bottom_at": "near k = (0, 0.46, 0.04)", "valence_spin_splitting_meV": 0, "valence_spin_splitting_coefficient_α_eV_Å": "under 0.05", "conduction_spin_splitting_meV": 14}, "structure": {"cell": {"a": 4.733, "c": 11.521}, "sites": [["Rb", "3a", 0, 0, 0], ["H", "3a", 0, 0, 0.2501], ["H", "3a", 0, 0, 0.4266], ["H", "3a", 0, 0, 0.4925]], "relaxed_in": "r²SCAN", "starting_structure": "a calculated one from the Alexandria database"}, "ground_state": {"method": "r²SCAN", "program": "dft", "energy_above_hull_meV_per_atom": 53, "magnetic_order": "none"}, "notes_on_the_results": {"notes": ["Without the coupling, neither edge is a threefold level that lies clear of the other bands, so no split-off energy is given.", "Spins at the valence edge: the band's two branches lie within 1 meV of each other. Near Γ they have no splitting that is linear in k, or one with a coefficient under 0.05 eV Å.", "Spins at the conduction edge: the band's two branches lie 14 meV apart. The edge is a valley away from the k-points at which time reversal makes them meet, so it has no linear coefficient. Of such points the band comes nearest to the edge at the zone-boundary point k = (0.5, 0, 0.5), 294 meV higher, near which its branches part by 2αk, with α of 0.07 eV Å along [0 1 0] and next to nothing across it.", "The remaining notes are on the crystal's structure and ground state.", "The crystal's relaxation began in space group Cm with 4 atoms in the primitive cell, and ended within 0.03 Å of the higher symmetry of space group R3m."]}, "run_times": {"this_property": ["r²SCAN+SOC single point with band energies (4 atoms, 5×5×5 k-mesh, with a search for the band edges over many further k-points): 6 s on 16 vCPUs (Intel Xeon)."]}}